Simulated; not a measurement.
{"formula": "SrAgSF", "space_group": "P4/nmm", "property": "point defect", "of": {"defect": "S vacancy"}, "method": {"name": "r²SCAN supercell at one k-point, searched from several starting structures in PBEsol, corrected for its size, and set against HSE06's band edges", "program": "VASP 6.6.1, with our DFT code for the band edges and the permittivity, and pydefect 0.10.1 for the correction", "known_error": "Seven anion vacancies' levels were 0.6 eV from measured ones on average; formation energies were 0.5 eV off for Schottky and Frenkel pairs, nearly all in halides, and a like calculation of neutral oxygen vacancies was 0.8 eV off."}, "notes": ["Charges from +2 to 0 were calculated, in a supercell of 64 atoms whose images lie 11.5 Å apart. There, at one mean-value k-point, away from Γ, VASP relaxed six defect structures with PBEsol, and then, with r²SCAN, the best at each charge that the defect held. A relaxation stops, often at its first step in the second functional, once it is predicted to gain under 4 meV more in the first or 8 meV in the second, and that gain is counted. One that runs out of steps may have up to 50 meV left. The size correction (after Kumagai and Oba) uses a static permittivity of 11 to 26 by axis.", "The remaining notes are on the crystal's structure and ground state.", "r²SCAN puts Cu's and Ag's filled d levels too high, so such a compound's gap is typically 0.6 to 1.1 eV too narrow, and can close."], "caution": "Some of these results are doubtful; see the notes after them.", "values": {"host_band_gap_eV": 2.32, "stable_charges": [2, 1, 0], "further_charges_may_be_stable": true, "transition_levels": [{"charges": "+2/+1", "above_valence_band_eV": 0.92, "below_conduction_band_eV": 1.4}, {"charges": "+1/0", "above_valence_band_eV": 0.92, "below_conduction_band_eV": 1.39}], "formation_energy_with_fermi_level_at_valence_band_top_eV": {"+2": -0.05, "+1": 0.87, "0": 1.79}, "formation_energy_with_fermi_level_in_mid_gap_eV": 1.79, "growth_for_these_energies": {"favours_the_defect": "most", "chemical_potentials_from_elements_at_0_K_eV": {"S": -0.5}, "in_equilibrium_with": ["elemental Ag", "solid SrF₂ from the Materials Project", "solid SrS from the Materials Project"]}, "opposite_growth": {"chemical_potentials_from_elements_at_0_K_eV": {"S": 0.0}, "in_equilibrium_with": ["elemental S"], "adds_to_formation_energy_eV": 0.5}, "unpaired_electrons": {"+2": 0, "+1": 1, "0": 0}, "capture_of_a_carrier": {"charge_before": 1, "captures": "electron", "zero_phonon_line_eV": 1.39, "relaxation_energy_eV": 0.58, "mean_phonon_energy_meV": 21, "huang_rhys_factor": 27.1, "classical_barrier_to_nonradiative_capture_eV": 0.29, "emission_peak_if_radiative_eV": 0.82, "emission_width_at_300_K_eV": 0.42}}, "structure": {"origin_choice": 2, "cell": {"a": 4.066, "c": 9.117}, "sites": [["Ag", "2a", 0.75, 0.25, 0], ["Sr", "2c", 0.25, 0.25, 0.345], ["S", "2c", 0.25, 0.25, 0.8067], ["F", "2b", 0.75, 0.25, 0.5]], "relaxed_in": "r²SCAN", "starting_structure": "a calculated one from the Materials Project"}, "ground_state": {"method": "r²SCAN", "program": "our DFT code", "energy_above_hull_meV_per_atom": 0, "magnetic_order": "none"}, "notes_on_the_results": {"notes": ["The perfect crystal gains by a distortion that a defect or a carrier set off in another calculation, so it is probably unstable at 0 K, and these numbers are for the undistorted form.", "Aligned by the mean electrostatic potential, HSE06's valence-band top lies 0.47 eV below r²SCAN's, and its conduction-band bottom 0.16 eV above r²SCAN's, whose gap is 1.69 eV with the supercell's settings. Unless it is said below, a deep level stays put while those edges move, so its depth changes by that edge's shift.", "At a charge of +2, its 4 nearest Ag (at first 2.69 Å away) move about 0.15 Å outwards, and its 4 nearest Sr (at first 3.19 Å away) move about 0.1 Å outwards. At a charge of +1, with one unpaired electron, its 4 nearest Ag (at first 2.69 Å away) move about 0.05 Å inwards, and its 4 nearest Sr (at first 3.19 Å away) move about 0.1 Å outwards. At a charge of 0, its 4 nearest Ag (at first 2.69 Å away) move about 0.25 Å inwards, and its 4 nearest Sr (at first 3.19 Å away) move about 0.05 Å outwards.", "At a charge of +1 the defect can capture an electron from the conduction-band bottom, which frees 1.39 eV. The atoms then move, by 4.1 amu^½ Å in mass-weighted distance, and give 0.58 eV to phonons, so the emission peaks at 0.82 eV. Of that relaxation, 0.27 eV is the correction for the cell's size, mostly for the ions' polarisation beyond it. The motion and its forces are only those within the cell. By the forces that set off that motion, the phonons' mean energy is 21 meV, and so the Huang–Rhys factor is 27. That makes the band 0.26 eV wide at half its height in the cold, and 0.42 eV at 300 K. The two states' parabolas cross 0.29 eV up, which is the classical barrier to capture without light. Any error in HSE06's gap passes into these energies. Stiff modes rule the phonons' mean energy, so the Huang–Rhys factor is a lower bound. In our tests in GaN, this method's emission peaks were 0.15 to 0.9 eV too low.", "No run was made at a negative charge, since the search stops where PBEsol shows no level of the defect's own for more electrons, so such a state isn't ruled out.", "F₂ is taken as no richer than at 1000 K and 1 bar, and all else is at 0 K. With the Fermi level less than 0.03 eV above the valence-band top its energy is below zero, so it would form until it had pushed the Fermi level back.", "The charge +1 is stable by only 0.01 eV, which is within this method's error, so it may not be stable at all.", "Another form of this crystal is 3 meV per atom lower, so this one may be unstable to a distortion that this supercell can't hold."]}, "run_times": {"this_property": ["Our DFT code, r²SCAN single point (8 atoms, 64 k-points): 5 s on 4 vCPUs (AMD EPYC).", "Our DFT code, HSE06 single point (8 atoms, 64 k-points): 16 s on 16 vCPUs (AMD EPYC).", "Our DFT code, r²SCAN single point with band energies (8 atoms, 128 k-points, bands at 4 k-points): 7 s on 4 vCPUs (AMD EPYC).", "Our DFT code, r²SCAN DFPT Γ-point phonons, permittivity and Born charges with their ground state (8 atoms, 100 k-points, further k-points of its own for the field's response): 27 s on 16 vCPUs (AMD EPYC).", "Our DFT code, r²SCAN DFPT Γ-point phonons with their ground state (8 atoms, 384 k-points): 41 s on 16 vCPUs (AMD EPYC).", "pydefect, finite-size charge corrections, 7 runs: 2 to 3 s each on 4 vCPUs, summing to 15 s.", "Its runs, timed or not, include those on the perfect crystal, and any on an element, but not those behind its hull of competing phases."]}}